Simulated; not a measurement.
{"formula": "Fe3Si", "space_group": "Pm-3n", "property": "plasma frequency and Fermi velocity", "method": {"name": "r²SCAN", "program": "The DFT code and BoltzTraP2 26.3.1", "known_error": "In our tests on 28 metals, its plasma frequencies missed the measured ones by 13% in the median and were mostly too high, most of all in the magnets Fe and FeSn, at 1.7 and 2.6 times the measured."}, "notes": ["BoltzTraP2 interpolated the bands from 91 irreducible k-points. The sums over the Fermi surface are at 300 K, without spin–orbit coupling. The plasma frequency is Drude's, unscreened. All electrons are taken to have one mean free path λ, which isn't calculated. Correlations that make electrons heavier are left out.", "These are the figures of the magnetic order that is given, and can change much with that order.", "The remaining notes are on the crystal's structure and ground state.", "r²SCAN can give a metal moments that are too large, or that the real one lacks, and can choose the wrong order."], "values": {"plasma_frequency_eV": 4.87, "rms_fermi_velocity_1e5_m_per_s": 5.21, "resistivity_times_mean_free_path_1e-16_ohm_m2": 12.2, "spin_polarisation_of_current_percent": 64}, "structure": {"cell": {"a": 4.529}, "sites": [["Fe", "6c", 0.25, 0, 0.5], ["Si", "2a", 0, 0, 0]], "relaxed_in": "r²SCAN", "starting_structure": "a calculated one from the Alexandria database"}, "ground_state": {"method": "r²SCAN", "program": "dft", "energy_above_hull_meV_per_atom": 0, "magnetic_order": "ferromagnetic"}, "notes_on_the_results": {"notes": ["The mean plasma frequency is 4.41 eV for the majority spin and 2.05 eV for the minority spin, which add in squares. In these sums the two spins have 0.18 and 0.21 states per eV and atom, with root-mean-square velocities of 6.96 and 2.99 × 10⁵ m/s. With one relaxation time, the current's spin polarisation is 64%, in favour of the majority spin."]}, "run_times": {"this_property": ["r²SCAN single point with band energies (8 atoms, 11×11×11 k-mesh, bands at 44 k-points, spin-polarised): 20 s on 4 vCPUs (AMD EPYC).", "r²SCAN single point with band energies, 2 runs (8 atoms, 11×11×11 k-mesh, spin-polarised): 10 s (bands at 91 k-points) and 18 s (bands at 320 k-points) on 16 vCPUs (AMD EPYC).", "BoltzTraP2, band interpolation and Boltzmann transport, 2 runs (8 atoms, 14 bands): 13 s (44 irreducible k-points) and 14 s (91 irreducible k-points) on 4 vCPUs (Intel Xeon).", "Together these used 11 vCPU-minutes."]}}